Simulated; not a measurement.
{"property": "binding energies and charge levels of a defect pair", "host": "rhombohedral LaAlO₃", "formula": "LaAlO3", "space_group": "R-3c", "defect": "Ca on a site of La next to Ca on a site of La", "symbol": "Ca_La–Ca_La", "method": "The defects' values and the gaps are calculated by DFT, and not measured. The main ones are the hybrid HSE06's, with PBE0's and r²SCAN's beside them where those were obtained. The program is the DFT code, a plane-wave PAW code, at 420 eV, with one mean-value k-point in each supercell. In every functional the cell is held at r²SCAN's lattice, and the host's sites and the distances between them are r²SCAN's. At each charge r²SCAN relaxed many starts in the small cell (sites, bonds made or broken, spins and random moves), and the best of those in the main cell. HSE06 then relaxed the best few at the charges that might be stable, with further starts where a carrier might settle on one atom. PBE0, whose gap is wider, relaxed HSE06's lowest states again. Charged cells have Kumagai and Oba's correction (Phys. Rev. B 89, 195205), by our own code, with the static permittivity. Band edges are the perfect crystal's in the same functional, a hybrid's from a coarse mesh plus r²SCAN's change to a fine one, and they aren't shifted to the measured gap. HSE06 also relaxed the pair's best r²SCAN state with more holes in bonds between anions. That wasn't done for its separate parts, so its bindings at positive charges and with the lowest Fermi level are null. r²SCAN's values, in either cell, are of its own lowest states, which may lack those bonds. Some of the pair's states weren't run in PBE0 or the large cell. A hybrid's band edges have the atoms where its own relaxed perfect supercell has them. As a check of the size, r²SCAN's lowest structures were relaxed again in the large cell. There is no spin–orbit coupling, dispersion term or vibrational energy. Each run's spin is collinear and fixed. Open shells with no net spin were tried only on dangling bonds in a covalent crystal, or where some moments had turned over by themselves. Holes on separate anions were mostly tried only with parallel spins, so their net spin is undecided.", "known_error": "Against 60 measured levels of pairs, most of them in Si and none a deep one in an oxide, this method's HSE06 missed by 0.09 eV on average and by at most 0.42, so close levels or spins may be in the wrong order, and 14 of the 60 came out metastable or at or beyond a band's edge. Against 18 measured binding energies HSE06 missed by 0.21 eV on average and by at most 0.74, nearly always binding too strongly. Other functionals' values weren't checked against measurements. Levels in wide-gap oxides and nitrides are probably less sure, since they move with the share of exact exchange. The large cell moved about 95% of r²SCAN's levels and bindings by 0.09 eV or less, though it tends to move a layered host's further. Searching 61 defects again, with three times the random moves, found a lower state in HSE06 for 5 of them, by 0.2 to 0.5 eV, and at 7 of 183 stable charges.", "definitions": "The two parts are nearest neighbours of their kinds of site, and an interstitial lies beside its partner or on an atom beside it. A binding energy is the separate parts' energy less the pair's, so it's positive where they attract. At a fixed charge the parts share it in the cheapest way that their counted states allow, which may leave a hole (h⁺) or an electron (e⁻) to the crystal. At a given Fermi level each has its own stable charge, and electrons come and go at that level. A neutral defect is the lowest of its neutral state and its charged ones with their carriers given to the crystal, at the band's edge or self-trapped. Each charge has the lowest sites, shape and spin that were found for it, so a level may join states on unlike sites. Levels are thermodynamic. Stable charges, structures and unlabelled values are HSE06's. A level at or just beyond an edge is of a localised state, and may lie inside the real gap, above all where HSE06's is too narrow. Another functional's values are for the same charges, from its own valence band, and may lie outside its own gap. They're left out where no such state was obtained in it, or its lowest isn't counted. A state isn't counted if a carrier has over 30% of its weight spread on the far half of the atoms, so shallow, hydrogen-like levels are missing, and such a donor or acceptor shows as charged across the gap. Nor is one in which the host breaks down at an extreme charge, by joining its anions with more holes than the parts bring or by further atoms leaving their sites, though most that have a milder charge's shape do count, as do most pairs with v_O at +2. Such states weren't searched in full. A state's energy is its cell's less the perfect cell's, with its electrons exchanged at the valence band's top and no reservoir for its atoms. Its nearest atoms are in Å from its middle. An atom's moment is the spin in its share of the cell, which can be a neighbour's dangling bond's. A small v is a vacancy.", "notes_with_values_in_HSE06_unless_they_name_another_method": ["Some of these results are doubtful; see the notes after them."], "band_gap_eV": {"HSE06": 5.46, "PBE0": 6.2, "r2SCAN": 4.4}, "binding_energies": {"at_fixed_charge": [{"reaction": "Ca_La(0) + Ca_La(+1) → Ca_La–Ca_La(+1)", "binding_eV": null}, {"reaction": "Ca_La(0) + Ca_La(0) → Ca_La–Ca_La(0)", "binding_eV": {"HSE06": 0.57}}, {"reaction": "Ca_La(-1) + Ca_La(-1) → Ca_La–Ca_La(-2)", "binding_eV": {"HSE06": -0.16, "PBE0": -0.16, "r2SCAN": -0.16, "r2SCAN_in_the_large_cell": -0.14}}], "by_fermi_level_in_HSE06": [{"fermi_level": "the valence band's top", "reaction": "Ca_La(+1) + Ca_La(+1) + e⁻ → Ca_La–Ca_La(+1)", "binding_eV": null}, {"fermi_level": "mid-gap", "reaction": "Ca_La(-1) + Ca_La(-1) → Ca_La–Ca_La(-2)", "binding_eV": {"HSE06": -0.16}}, {"fermi_level": "the conduction band's bottom", "reaction": "Ca_La(-1) + Ca_La(-1) → Ca_La–Ca_La(-2)", "binding_eV": {"HSE06": -0.16}}], "between_neutral_defects_in_HSE06": {"binding_eV": {"HSE06": 0.57}, "with_their_carriers_in_the_crystal": []}, "further_apart_in_r2SCAN": {"charge": -2, "about": "Some pairings beyond nearest neighbours, on the nearest pair's kinds of site, each relaxed once at its spin, with no search. A negative energy means that it's bound more strongly.", "pairings": [{"sites_apart_Å": 5.36, "energy_above_the_nearest_pair_eV": {"r2SCAN": -0.05}}, {"sites_apart_Å": 5.37, "energy_above_the_nearest_pair_eV": {"r2SCAN": -0.05}}]}}, "stable_charges_in_HSE06": [1, 0, -2], "charge_transition_levels": [{"transition": "(+1/0)", "above_valence_band_eV": {"HSE06": 0.28}, "below_conduction_band_in_HSE06_eV": 5.18}, {"transition": "(0/-2)", "above_valence_band_eV": {"HSE06": 0.63}, "below_conduction_band_in_HSE06_eV": 4.83}], "levels_of_metastable_charges_between": [{"transition": "(0/-1)", "above_valence_band_eV": {"HSE06": 0.77}, "below_conduction_band_in_HSE06_eV": 4.69}, {"transition": "(-1/-2)", "above_valence_band_eV": {"HSE06": 0.49, "PBE0": 0.86}, "below_conduction_band_in_HSE06_eV": 4.97}], "parts_alone": {"Ca_La": {"stable_charges_in_HSE06": [1, 0, -1], "charge_transition_levels": [{"transition": "(+1/0)", "above_valence_band_eV": {"HSE06": 0.13, "PBE0": 0.49}, "below_conduction_band_in_HSE06_eV": 5.33}, {"transition": "(0/-1)", "above_valence_band_eV": {"HSE06": 0.27, "PBE0": 0.63}, "below_conduction_band_in_HSE06_eV": 5.2}]}}, "states": [{"method": "HSE06", "charge": 2, "stable_for_fermi_levels_eV": null, "net_spin_μB": 4, "structure": "One Ca lies on a 12-fold site of La, with 12 O at 2.41 to 3.04 Å. One Ca lies on a 12-fold site of La, with 12 O at 2.42 to 2.99 Å. Those two atoms are 3.97 Å apart. Its largest moments, in μB, are 0.64 on O, 0.63 on O, 0.54 on O, 0.51 on O, 0.32 on O and 0.30 on O.", "energy_eV": {"HSE06": 8882.455}, "of_which_Kumagai_Oba_correction_eV": -0.257}, {"method": "HSE06", "charge": 1, "stable_for_fermi_levels_eV": [0.0, 0.28], "net_spin_μB": 1, "structure": "One O lies between the sites, with 1 O at 1.48 Å, 1 Al at 1.87 Å and 2 Ca at 2.34 to 2.37 Å. One Ca lies on a 12-fold site of La, with 12 O at 2.36 to 2.97 Å. One Ca lies on a 12-fold site of La, with 11 O at 2.34 to 2.93 Å. A 6-fold site of O is empty, 1.23 Å from the O, 2.67 Å from the Ca and 2.87 Å from the Ca. Its largest moments, in μB, are 0.62 on O, 0.14 on O and 0.10 on O.", "energy_eV": {"HSE06": 8881.869}, "of_which_Kumagai_Oba_correction_eV": -0.17, "nearest_atoms": ["O 0.14 -0.40 -0.36", "Ca -1.92 0.72 -0.72", "Ca 1.04 -0.96 1.73", "O -0.32 -1.78 -0.62", "Al 1.01 -0.99 -1.90", "Al 0.91 2.32 0.56", "O -3.05 2.80 -0.68", "O 2.16 -3.07 1.54", "O 2.11 1.24 1.48", "O 2.35 -0.33 3.71", "O -2.99 -1.52 -0.59", "O -0.36 -0.12 3.61", "O -0.31 2.91 -0.71", "O 2.27 2.63 -0.72", "O 2.15 0.16 -2.70", "O -3.19 0.03 -2.81", "O -0.46 -0.28 -2.87", "O 2.40 -1.62 -0.79", "O 0.78 -2.54 3.82", "O -1.68 -0.89 1.50", "O -3.18 1.28 1.56", "O -1.62 2.23 -2.92", "O -4.64 0.60 -0.60", "O 3.77 -0.88 1.47", "O -0.49 1.67 1.60", "La 0.88 2.25 -2.89"], "next_state_found": {"method": "HSE06", "higher_by_eV": {"HSE06": 0.59}, "net_spin_μB": 3, "structure": "One Ca lies on a 12-fold site of La, with 12 O at 2.43 to 2.94 Å. One Ca lies on a 12-fold site of La, with 11 O at 2.38 to 2.82 Å. Those two atoms are 3.95 Å apart. Its largest moments, in μB, are 0.61 on O, 0.61 on O, 0.58 on O, 0.17 on O, 0.16 on O and 0.15 on O."}}, {"method": "HSE06", "charge": 0, "stable_for_fermi_levels_eV": [0.28, 0.63], "net_spin_μB": 0, "structure": "One O lies between the sites, with 1 O at 1.48 Å, 1 Al at 1.87 Å and 2 Ca at 2.35 Å. One Ca lies on a 12-fold site of La, with 12 O at 2.35 to 2.99 Å. One Ca lies on a 12-fold site of La, with 12 O at 2.35 to 2.95 Å. A 6-fold site of O is empty, 1.19 Å from the O, 2.74 Å from the Ca and 2.85 Å from the Ca.", "energy_eV": {"HSE06": 8882.151}, "of_which_Kumagai_Oba_correction_eV": 0, "nearest_atoms": ["O 0.16 -0.35 -0.42", "Ca -1.93 0.68 -0.63", "Ca 0.96 -0.94 1.71", "O -0.29 -1.74 -0.65", "Al 1.07 -1.01 -1.91", "Al 0.98 2.30 0.56", "O -3.01 2.81 -0.70", "O -2.99 -1.53 -0.60", "O 2.19 1.18 1.41", "O 2.23 -3.08 1.53", "O -3.11 1.25 1.50", "O 2.38 -0.31 3.68", "O 2.30 2.64 -0.75", "O -1.55 -0.99 1.62", "O 2.22 0.13 -2.72", "O 0.77 -2.49 3.73", "O -3.11 -0.02 -2.82", "O -0.27 2.98 -0.65", "O -0.37 -0.36 -2.96", "O -0.32 0.01 3.77", "O 2.44 -1.58 -0.75", "O -4.60 0.63 -0.66", "O -1.52 2.18 -2.88", "O -0.41 1.61 1.59", "La 0.93 2.24 -2.91", "O -0.46 -3.44 1.48"], "next_state_found": {"method": "HSE06", "higher_by_eV": {"HSE06": 0.41}, "net_spin_μB": 2, "structure": "One Ca lies on a 12-fold site of La, with 12 O at 2.38 to 3.07 Å. One Ca lies on a 12-fold site of La, with 11 O at 2.38 to 2.81 Å. Those two atoms are 3.98 Å apart. Its largest moments, in μB, are 0.61 on O, 0.61 on O, 0.17 on O, 0.15 on O, 0.14 on O and 0.13 on O."}}, {"method": "HSE06", "charge": -1, "stable_for_fermi_levels_eV": null, "net_spin_μB": 1, "structure": "One Ca lies on a 12-fold site of La, with 12 O at 2.44 to 2.97 Å. One Ca lies on a 12-fold site of La, with 12 O at 2.44 to 2.97 Å. Those two atoms are 3.79 Å apart. Its largest moments, in μB, are 0.60 on O, 0.16 on O and 0.14 on O.", "energy_eV": {"HSE06": 8882.924}, "of_which_Kumagai_Oba_correction_eV": 0.298}, {"method": "HSE06", "charge": -2, "stable_for_fermi_levels_eV": [0.63, 5.46], "net_spin_μB": 0, "structure": "One Ca lies on a 12-fold site of La, with 12 O at 2.45 to 2.95 Å. One Ca lies on a 12-fold site of La, with 12 O at 2.45 to 2.95 Å. Those two atoms are 3.67 Å apart.", "energy_eV": {"HSE06": 8883.414}, "of_which_Kumagai_Oba_correction_eV": 0.719, "nearest_atoms": ["Ca 1.31 0.75 -1.04", "Ca -1.31 -0.75 1.04", "O 0.12 -1.39 -1.13", "O -0.12 1.39 1.13", "O 0.11 2.92 -1.08", "O -0.11 -2.92 1.08", "O -3.83 -0.78 1.09", "O 3.83 0.77 -1.09", "O -1.55 0.79 -1.11", "O 1.55 -0.79 1.12", "O -2.59 -1.72 -1.11", "O 2.59 1.72 1.11", "O -0.12 0.15 -3.32", "O 0.12 -0.15 3.32", "O 2.60 -0.17 -3.30", "O -2.60 0.17 3.30", "O 1.53 2.34 -3.31", "O -1.53 -2.35 3.31", "O -2.80 1.74 1.09", "O 2.80 -1.74 -1.08", "O 2.80 3.29 -1.10", "O -2.80 -3.29 1.10", "Al -1.32 -0.77 -2.16", "Al 1.32 0.76 2.16", "Al -1.32 2.29 0.00", "Al 1.32 -2.29 0.00"]}], "search": {"charges_tried": [-4, -3, -2, -1, 0, 1, 2], "r2SCAN_relaxations_in_the_small_cell": 265, "r2SCAN_relaxations_in_the_main_cell": 34, "HSE06_relaxations": 48}, "host_crystal": {"lattice": "relaxed in r²SCAN", "primitive_cell_Å": ["-2.6840 1.5496 4.3700", "-2.6840 -1.5496 -4.3700", "0.0000 -3.0992 4.3700"], "atoms_Å": ["La -2.6840 -1.5496 -1.0925", "La -2.6840 -1.5496 5.4625", "Al 0.0000 0.0000 0.0000", "Al -2.6840 -1.5496 2.1850", "O -2.8458 0.0000 3.2775", "O -2.5221 -3.0992 1.0925", "O -3.9450 -2.4646 3.2775", "O -1.4229 -0.6346 1.0925", "O -1.2610 -2.1842 3.2775", "O -4.1069 -0.9150 1.0925"], "static_permittivity_in_r2SCAN_xx_yy_zz": [25.7, 25.7, 28.8], "supercells": {"small": {"atoms": 80, "nearest_image_Å": 10.7}, "main": {"atoms": 160, "nearest_image_Å": 13.1, "matrix": [[-1, 1, -1], [-1, 1, 3], [3, 1, -1]], "k_point": [0.23, -0.23, -0.25]}, "large": {"atoms": 330, "nearest_image_Å": 16.1}}}, "notes_on_the_results": {"notes_with_values_in_HSE06_unless_they_name_another_method": ["Ca_La–Ca_La(+1) has more of the host's atoms off their sites than at -2, so its further carriers may be held by the rearranged host as much as by the defect.", "Ca_La–Ca_La(+1) wasn't searched in full, and its shape wasn't carried to further charges.", "Ca_La–Ca_La(0) has more of the host's atoms off their sites than at -2, so its further carriers may be held by the rearranged host as much as by the defect."]}, "run_times": ["search of many r²SCAN relaxations, four at a time, in the small cell, 8 runs (80 atoms): 397 to 2,431 s each on 16 vCPUs (AMD EPYC, Intel Xeon).", "r²SCAN relaxation, in the main cell, 38 runs: 46 to 332 s each on 8 vCPUs (AMD EPYC, Intel Xeon).", "HSE06 band edges, in the primitive cell (10 atoms): 12 s on 32 vCPUs (AMD EPYC).", "r²SCAN band edges, in the primitive cell, 2 runs (10 atoms): 6 to 11 s each on 32 vCPUs (AMD EPYC).", "HSE06 relaxation, in the main cell, 43 runs: 6 to 46 s each on one H100.", "r²SCAN relaxation, in the large cell, 5 runs: 5 to 13 s each on one H100.", "PBE0 relaxation, in the main cell, 6 runs: 6 to 27 s each on one H100.", "PBE0 band edges, in the primitive cell (10 atoms): 12 s on 32 vCPUs (AMD EPYC).", "HSE06 relaxation, in the main cell, 6 runs: 368 to 1,372 s each on 16 vCPUs (Intel Xeon).", "HSE06 band edges, in the primitive cell (10 atoms): 35 s on 16 vCPUs (Intel Xeon).", "PBE0 band edges, in the primitive cell (10 atoms): 26 s on 16 vCPUs (Intel Xeon)."]}